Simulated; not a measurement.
{"formula": "K2CaCu2Br6", "space_group": "C2/m", "property": "band gap", "method": {"name": "HSE06, without phonons or spin–orbit coupling, but for the values that name the coupling", "program": "dft", "known_error": "In our tests on 80 compounds of Cu or Ag, HSE06 missed the measured gap by 0.35 eV on average, and was usually too narrow."}, "notes": ["Coordinates of k are in the reciprocal axes of the conventional cell.", "The remaining notes are on the crystal's structure and ground state.", "r²SCAN binds monovalent Cu in halides too weakly against divalent Cu and the metal, by 0.3 to 0.5 eV for each Cu atom in our tests against measurement. So it makes the real CuCl, CuBr and CuI unstable, and halides with less Cu too stable."], "structure": {"cell": {"a": 13.244, "b": 7.679, "c": 7.692, "beta": 121.38}, "sites": [["K", "4i", 0.2382, 0, 0.7066], ["Ca", "2a", 0, 0, 0], ["Cu", "4i", 0.4533, 0, 0.3038], ["Br", "4i", 0.2458, 0, 0.133], ["Br", "8j", 0.0617, 0.2493, 0.3173]], "relaxed_in": "r²SCAN+rVV10", "starting_structure": "a calculated one from the Alexandria database"}, "values": {"band_gap_eV": 3.66, "gap_type": "indirect", "valence_top_at": "zone-boundary point k = (0, 0, 0.5)", "conduction_bottom_at": "Γ", "least_direct_gap_eV": 3.78, "least_direct_gap_at": "Γ", "band_gap_with_spin_orbit_eV": 3.65}, "ground_state": {"method": "r²SCAN+rVV10", "program": "dft", "energy_above_hull_meV_per_atom": 68, "band_gap_eV": 2.44, "magnetic_order": "none"}, "notes_on_the_results": {"notes": ["The gap with spin–orbit coupling is HSE06's, less the 0.01 eV that the coupling takes from the gap in r²SCAN on this structure."]}, "run_times": {"this_property": ["HSE06 single point with band energies (11 atoms, 3×3×3 k-mesh, bands at 5 k-points): 30 s on 16 vCPUs (Intel Xeon).", "r²SCAN single point, 2 runs (11 atoms): 10 s (3×3×3 k-mesh) and 18 s (5×5×5 k-mesh) on 4 vCPUs (Intel Xeon).", "r²SCAN single point with band energies (11 atoms, 3×3×3 k-mesh, bands at 75 k-points): 12 s on 16 vCPUs (Intel Xeon).", "r²SCAN single point with band energies (11 atoms, 3×3×3 k-mesh, bands at 21 k-points): 15 s on 4 vCPUs (Intel Xeon).", "r²SCAN+SOC single point with band energies (11 atoms, 3×3×3 k-mesh, with a search for the band edges over many further k-points): 13 s on 16 vCPUs (Intel Xeon).", "Together these used 18 vCPU-minutes.", "Of these, the runs added for a study of the band edges with spin–orbit coupling (methods run: r²SCAN, r²SCAN+SOC) used 9.5 vCPU-minutes.", "A calculation may also rest on runs that weren't added for it."]}}